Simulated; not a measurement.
{"formula": "V2RhGa", "space_group": "P4/mmm", "property": "altermagnetism and spin splitting", "method": {"name": "r²SCAN", "program": "The DFT code and BoltzTraP2 26.3.1", "known_error": "Its classing of a given order agreed with a second analysis for all 137 antiferromagnets in our tests, and r²SCAN overstated the largest splitting by 40% in the one metal that we set against photoemission (Yang et al., arXiv:2405.12575)."}, "notes": ["In the calculated order, spins are opposed in all of the V–V pairs at 2.58 Å and in none at 3.65 Å. The real crystal's pattern can be another.", "The remaining notes are on the crystal's structure and ground state.", "r²SCAN can give a metal moments that are too large, or that the real one lacks, and can choose the wrong order."], "structure": {"cell": {"a": 3.649, "c": 4.117}, "sites": [["V", "2e", 0, 0.5, 0.5], ["Rh", "1a", 0, 0, 0], ["Ga", "1c", 0.5, 0.5, 0]], "relaxed_in": "r²SCAN", "starting_structure": "a calculated one from the Alexandria database"}, "values": {"is_altermagnet": true, "largest_spin_moment_within_a_sphere_μB": 1.12, "wave_type": "d", "mean_splitting_in_the_top_1_eV_of_filled_states_eV": 0.183, "mean_splitting_in_the_bottom_1_eV_of_empty_states_eV": 0.16, "largest_splitting_in_those_filled_states_eV": 1.002, "largest_spin_polarisation_of_a_current_percent": 5, "is_clearly_below_other_sorts_of_order": false, "best_other_order_less_best_altermagnet_meV_per_magnetic_atom": 1.2}, "ground_state": {"method": "r²SCAN", "program": "dft", "energy_above_hull_meV_per_atom": 70, "magnetic_order": "antiferromagnetic"}, "notes_on_the_results": {"notes": ["It is an altermagnet, of d-wave type. No translation or inversion takes one spin's atoms to the other's, but a fourfold rotation does. So the two spins' bands are split, with a sign that changes across two surfaces through Γ. Of the orders that were searched, the best that isn't an altermagnet lies within 4 meV per V of it, which is too close to rank. That compares the best order of each sort on the structure and k-points of the search's rougher runs, and so leaves out what each gains by relaxing. An order that alternates from cell to cell is no altermagnet. For each of the 5 distinct ways to double the cell, the one that is most like this order was also run, with no atom moved from this order's own relaxed structure. The lowest of those, which alternates across the (001) planes, lies 11 meV per V higher. Of the others, 2 couldn't be compared, since they turned into an altermagnet as the electrons converged. The energy that is given for the best other order counts the lowest of the doubled cells too.", "The splittings leave out spin–orbit coupling, and are between each band and the same band of the other spin at its k-point. A mean splitting is over a mesh of 1,009 k-points that is skewed to keep off the planes where symmetry allows no splitting. The largest splitting found in the top 1 eV of the filled states is 1.00 eV, between −1.47 and −0.47 eV from the Fermi level, at X. Bands are paired in order of energy, which understates a splitting where they cross. By BoltzTraP2, at 300 K and with one relaxation time for both spins, a current is polarised by up to 5%, one way along [0 1 0] and the other way along [1 0 0]."]}, "run_times": {"this_property": ["r²SCAN single point with band energies (4 atoms, 3,564 k-points, bands at 504 k-points, spin-polarised): 22 s on 16 vCPUs (Intel Xeon).", "BoltzTraP2, band interpolation and Boltzmann transport for one spin (4 atoms, 6 bands, 600 irreducible k-points): 4 s on 16 vCPUs (AMD EPYC).", "r²SCAN single point, 8 runs (spin-polarised): from 13 s (4 atoms, 864 k-points) to 66 s (8 atoms, 432 k-points) on 4 vCPUs (Intel Xeon), summing to 5.0 min.", "Together these used 27 vCPU-minutes."]}}